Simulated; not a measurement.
{"material": "amorphous Y₀.₆Dy₀.₄O₁.₂₉N₀.₁₄ on GaN", "family": "amorphous insulators on GaN and silicon carbide", "design": {"channel": "GaN", "host": "Y", "guest": "Dy", "share": 0.4, "nitrogen": 0.1}, "what": "one cell of amorphous Y₀.₆Dy₀.₄O₁.₂₉N₀.₁₄", "formula": "Dy16Y24N6O51", "method": "Quenched from the melt with the learned potential PET-MAD, which also gave the vibrations, and relaxed with its cell in r²SCAN (our DFT code). The gap with vibrations is from one snapshot, so its difference from the gap at rest is noisy. A gap is at Γ. It passes over one filled level for every 20 anions, and up to as many empty ones that are spread over fewer than ten atoms. The optical permittivity is from r²SCAN in VASP.", "check_against_measurements": {"summary": "Barriers for holes were compared with 18 photoemission values from three groups, mostly of simple oxides on GaN. A change of insulator within one group's values was 0.63 eV off, against 1.03 eV for predicting no change, but among the metal oxides alone it was hardly better than predicting no change. Barriers for electrons failed the same check (1.6 eV off, no better than no change), and oxynitrides, the interface's own dipole and the other properties are unchecked.", "properties": {"barrier for holes": {"bar": "missed, with an error in a change of 0.63 eV, where 0.5 was allowed and predicting no change gives 1.03", "least_change_taken_as_resolved": "0.65 eV"}}, "failed": {"barrier for electrons": "an error in a change of 1.63 eV, against a bar of 0.50 and 1.60 for predicting no change"}}, "known_limit": "Against 12 measured cases on GaN and SiC, ten of this method's conduction edges were within about 0.8 eV, as often high as low. MgO's was about 3 eV too low, and that of an oxide of Al and Ti 1.5 eV too high. So a change in the barrier for electrons between insulators was no better than predicting none. Where our DFT code holds a lanthanide's 4f shell in the core, it uses pslibrary's PAW files with an added f projector. That projector was set by agreement with VASP, so a repeat in VASP isn't wholly independent.", "caveats": ["The learned potential treated Dy as Y. DFT has Dy with its 4f shell in the core, so the edges leave out any 4f levels.", "By our own rule, a cell is partly crystallised if its cations' strongest Bragg peak is over half a perfect crystal's. Glassy ones have 0.15 to 0.4 of it, and some lie between.", "The hybrid's gaps of these glasses can miss those of real films by about 2 eV either way. Silica's is 9.9 eV against a measured 8.9 (Afanas'ev and Stesmans, 2000), and MgO's barriers on GaN are 2.3 eV for holes and 0.1 for electrons, against a measured 1.2 and 2.8 (Supardan and colleagues, 2019)."], "quench_ps": 13.8, "partly_crystallised": false, "density_g_cm3": 6.045, "optical_permittivity_zz": 4.042, "gap_ev": {"r2scan": 2.697, "hse06": 3.5, "dielectric_dependent_pbe0": 4.205, "dielectric_dependent_pbe0_with_vibrations": 3.925}, "cations": {"Dy": {"anions_around": 5.625, "median_bond_angstrom": 2.271}, "Y": {"anions_around": 6.042, "median_bond_angstrom": 2.289}}, "largest_force_left_ev_angstrom": 0.05, "structure_from_learned_potential": {"lattice_angstrom": [[11.597, 0.0, 0.0], [0.0, 11.597, 0.0], [0.0, 0.0, 11.597]], "sites_fractional": [["O", 0.6113, 0.3664, 0.8918], ["Dy", 0.645, 0.0125, 0.0935], ["Dy", 0.7412, 0.2769, 0.7853], ["Dy", 0.318, 0.1352, 0.7305], ["O", 0.1923, 0.3329, 0.1226], ["O", 0.0472, 0.5667, 0.159], ["O", 0.3541, 0.0832, 0.9322], ["Dy", 0.1477, 0.3622, 0.7188], ["O", 0.4305, 0.3343, 0.3792], ["Y", 0.8855, 0.5978, 0.2995], ["O", 0.6654, 0.8323, 0.8644], ["Y", 0.0365, 0.7622, 0.8136], ["Dy", 0.789, 0.9924, 0.843], ["O", 0.0436, 0.5449, 0.4017], ["O", 0.4264, 0.791, 0.7725], ["O", 0.9612, 0.7108, 0.6306], ["O", 0.0188, 0.8046, 0.0105], ["Y", 0.6144, 0.7026, 0.4499], ["O", 0.5166, 0.6789, 0.2545], ["O", 0.191, 0.7762, 0.6926], ["O", 0.1835, 0.6371, 0.9191], ["Dy", 0.4558, 0.7181, 0.0796], ["O", 0.6138, 0.6425, 0.9859], ["Y", 0.3466, 0.748, 0.3358], ["O", 0.9861, 0.982, 0.2728], ["Y", 0.6834, 0.381, 0.5026], ["Y", 0.823, 0.8587, 0.5733], ["N", 0.2186, 0.0466, 0.5775], ["O", 0.4205, 0.5565, 0.8894], ["Y", 0.8068, 0.3065, 0.2195], ["O", 0.6363, 0.3785, 0.2282], ["O", 0.4641, 0.5484, 0.6675], ["Y", 0.1831, 0.2195, 0.9623], ["N", 0.8882, 0.6237, 0.8688], ["Y", 0.9659, 0.4942, 0.9961], ["Y", 0.2991, 0.6395, 0.7663], ["Y", 0.8335, 0.0632, 0.369], ["O", 0.021, 0.2771, 0.6159], ["N", 0.2935, 0.822, 0.1619], ["Y", 0.603, 0.0731, 0.5606], ["O", 0.8317, 0.3684, 0.0419], ["O", 0.1457, 0.171, 0.7914], ["O", 0.8084, 0.9286, 0.039], ["Dy", 0.3645, 0.4659, 0.5247], ["Dy", 0.5716, 0.6789, 0.791], ["Y", 0.9973, 0.3567, 0.4537], ["Y", 0.18, 0.4768, 0.2714], ["O", 0.9456, 0.2241, 0.3184], ["O", 0.9534, 0.9222, 0.7702], ["Dy", 0.0169, 0.091, 0.6784], ["O", 0.8751, 0.1533, 0.7944], ["O", 0.4666, 0.4021, 0.0852], ["O", 0.2372, 0.0717, 0.3061], ["O", 0.9509, 0.9974, 0.5158], ["O", 0.5969, 0.2727, 0.6576], ["Y", 0.5095, 0.9512, 0.8558], ["Y", 0.1164, 0.1974, 0.2398], ["Y", 0.3331, 0.8807, 0.6051], ["N", 0.2086, 0.5246, 0.6357], ["O", 0.3101, 0.5675, 0.3793], ["O", 0.8303, 0.4311, 0.3725], ["O", 0.2037, 0.8062, 0.4486], ["O", 0.483, 0.1213, 0.1491], ["Dy", 0.8367, 0.589, 0.6887], ["Y", 0.1175, 0.6601, 0.5379], ["Y", 0.4762, 0.4837, 0.268], ["Y", 0.7851, 0.7335, 0.9938], ["O", 0.729, 0.131, 0.2157], ["O", 0.4954, 0.8983, 0.0462], ["O", 0.3098, 0.5781, 0.1471], ["O", 0.4528, 0.7989, 0.4825], ["N", 0.1687, 0.3173, 0.3785], ["O", 0.5658, 0.52, 0.4446], ["O", 0.4696, 0.0985, 0.4306], ["O", 0.1071, 0.394, 0.9038], ["O", 0.6918, 0.6962, 0.6377], ["Dy", 0.3001, 0.4643, 0.999], ["Dy", 0.1182, 0.9672, 0.4208], ["Dy", 0.4902, 0.2251, 0.9892], ["Y", 0.5533, 0.2032, 0.3043], ["O", 0.344, 0.3077, 0.8778], ["O", 0.7098, 0.9464, 0.4458], ["O", 0.7023, 0.2038, 0.439], ["O", 0.7165, 0.9777, 0.6754], ["N", 0.6293, 0.0997, 0.9244], ["O", 0.8064, 0.5954, 0.1238], ["Dy", 0.985, 0.9636, 0.0921], ["Dy", 0.3049, 0.1883, 0.4528], ["O", 0.4542, 0.0161, 0.6836], ["Dy", 0.6577, 0.4685, 0.0463], ["Y", 0.1592, 0.7068, 0.0884], ["Y", 0.3278, 0.0025, 0.1215], ["Y", 0.474, 0.3914, 0.7633], ["O", 0.3313, 0.2986, 0.632], ["O", 0.134, 0.0801, 0.0757], ["O", 0.8014, 0.7145, 0.4148], ["O", 0.7945, 0.4116, 0.6529]]}, "structure_after_r2scan": {"lattice_angstrom": [[11.527, -0.102, 0.166], [-0.102, 11.6, -0.124], [0.166, -0.124, 11.579]], "sites_fractional": [["O", 0.6196, 0.3712, 0.8846], ["Dy", 0.6381, 0.0099, 0.0883], ["Dy", 0.7524, 0.284, 0.7725], ["Dy", 0.3167, 0.1349, 0.7277], ["O", 0.2016, 0.3326, 0.1272], ["O", 0.0474, 0.5631, 0.1638], ["O", 0.3538, 0.0903, 0.9296], ["Dy", 0.1487, 0.3618, 0.7218], ["O", 0.4371, 0.3334, 0.3873], ["Y", 0.8872, 0.5931, 0.2978], ["O", 0.6648, 0.8361, 0.8697], ["Y", 0.0324, 0.76, 0.8103], ["Dy", 0.7895, 0.9987, 0.845], ["O", 0.0387, 0.5396, 0.408], ["O", 0.4302, 0.7929, 0.7631], ["O", 0.9634, 0.7116, 0.6272], ["O", 0.0075, 0.7987, 0.0139], ["Y", 0.6168, 0.7099, 0.4466], ["O", 0.5192, 0.6745, 0.2529], ["O", 0.1926, 0.7751, 0.695], ["O", 0.1623, 0.6371, 0.9176], ["Dy", 0.456, 0.7138, 0.0744], ["O", 0.6213, 0.6415, 0.9861], ["Y", 0.3457, 0.7428, 0.33], ["O", 0.9843, 0.9707, 0.2721], ["Y", 0.6806, 0.3805, 0.491], ["Y", 0.8238, 0.8601, 0.5802], ["N", 0.2154, 0.0482, 0.5768], ["O", 0.4069, 0.6025, 0.9204], ["Y", 0.8082, 0.2979, 0.2135], ["O", 0.636, 0.3704, 0.2252], ["O", 0.4652, 0.5412, 0.6869], ["Y", 0.1865, 0.2206, 0.9637], ["N", 0.8829, 0.6191, 0.8596], ["Y", 0.9701, 0.5024, 0.9924], ["Y", 0.2969, 0.6444, 0.7745], ["Y", 0.8324, 0.0558, 0.3664], ["O", 0.0199, 0.2771, 0.6202], ["N", 0.2863, 0.8241, 0.1642], ["Y", 0.6023, 0.0705, 0.5601], ["O", 0.8386, 0.3704, 0.042], ["O", 0.1453, 0.1727, 0.793], ["O", 0.8078, 0.9353, 0.036], ["Dy", 0.369, 0.4691, 0.5307], ["Dy", 0.5721, 0.6816, 0.7968], ["Y", 0.9889, 0.3523, 0.4582], ["Y", 0.1778, 0.4761, 0.2781], ["O", 0.9441, 0.2182, 0.315], ["O", 0.9483, 0.9203, 0.7646], ["Dy", 0.0202, 0.091, 0.6756], ["O", 0.8768, 0.1568, 0.7931], ["O", 0.4714, 0.4154, 0.0824], ["O", 0.2372, 0.0725, 0.3061], ["O", 0.9497, 1.0, 0.5135], ["O", 0.6033, 0.2654, 0.6541], ["Y", 0.5111, 0.9539, 0.8485], ["Y", 0.1198, 0.1974, 0.2423], ["Y", 0.3326, 0.8795, 0.6015], ["N", 0.2107, 0.525, 0.6413], ["O", 0.3083, 0.5653, 0.3878], ["O", 0.828, 0.4252, 0.3648], ["O", 0.2034, 0.8045, 0.4486], ["O", 0.4797, 0.1236, 0.1483], ["Dy", 0.8341, 0.5901, 0.6781], ["Y", 0.1234, 0.6551, 0.539], ["Y", 0.4796, 0.4819, 0.2702], ["Y", 0.7893, 0.7365, 0.992], ["O", 0.7271, 0.122, 0.2151], ["O", 0.4858, 0.8986, 0.0391], ["O", 0.3034, 0.583, 0.1566], ["O", 0.4506, 0.797, 0.4769], ["N", 0.1662, 0.3159, 0.3844], ["O", 0.5653, 0.525, 0.4479], ["O", 0.4676, 0.0957, 0.4333], ["O", 0.1131, 0.3935, 0.91], ["O", 0.6914, 0.6995, 0.6384], ["Dy", 0.3025, 0.4672, 0.006], ["Dy", 0.1186, 0.9628, 0.4168], ["Dy", 0.492, 0.2281, 0.9919], ["Y", 0.5541, 0.197, 0.3057], ["O", 0.3509, 0.3141, 0.8806], ["O", 0.7079, 0.9377, 0.4508], ["O", 0.7034, 0.1992, 0.4361], ["O", 0.709, 0.9802, 0.6819], ["N", 0.6278, 0.1033, 0.9274], ["O", 0.8109, 0.5992, 0.1207], ["Dy", 0.9834, 0.9626, 0.0917], ["Dy", 0.3028, 0.1896, 0.454], ["O", 0.4519, 0.0161, 0.6808], ["Dy", 0.6667, 0.4706, 0.0449], ["Y", 0.1535, 0.7077, 0.0907], ["Y", 0.3244, 0.0018, 0.1185], ["Y", 0.4831, 0.3763, 0.756], ["O", 0.3326, 0.2986, 0.6335], ["O", 0.1337, 0.0807, 0.0754], ["O", 0.806, 0.7121, 0.4154], ["O", 0.8006, 0.4103, 0.6319]]}, "run_times": ["r²SCAN and HSE06 on the channel's crystal in our DFT code (4 atoms): 11 s on 16 vCPUs (Intel Xeon).", "melt, quench and vibrations of the glass with PET-MAD, 6 runs (97 atoms): 1,072 to 1,913 s each on 4 vCPUs (AMD EPYC, Intel Xeon).", "r²SCAN relaxation of the glass in our DFT code, 6 runs (97 atoms): 138 to 640 s each on 16 vCPUs (AMD EPYC, Intel Xeon).", "levels of the glass in our DFT code, once with HSE06 and twice with dielectric-dependent PBE0, 6 runs (97 atoms): 222 to 451 s each on 16 vCPUs (AMD EPYC, Intel Xeon).", "melt and quench of the insulator on the channel with PET-MAD, 10 runs (281 atoms): 1,366 to 1,872 s each on 16 vCPUs (AMD EPYC, Intel Xeon).", "r²SCAN relaxation of the stack in our DFT code, 10 runs (371 atoms): 379 to 1,293 s each on 16 vCPUs (AMD EPYC, Intel Xeon)."]}